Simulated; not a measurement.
{"formula": "CaCO3", "space_group": "R-3c", "property": "relaxed structure and ground state", "method": {"name": "B3LYP", "program": "dft", "in_general": "The crystal is relaxed with density functional theory in a plane-wave PAW code, using B3LYP, a hybrid functional that was fitted to molecules, with a fifth of exact exchange, with spin. DFT starts from a learned potential's guess (PET-MAD or PET-OMat) where that lies near the starting structure, and from the starting structure too where the guess goes far. A few collinear magnetic orders are tried wherever a moment survives, and the relaxation keeps the starting symmetry unless such an order lowers it. All this is at 0 K, for perfectly ordered crystals, without zero-point energy, spin–orbit coupling, a Hubbard U or long-range dispersion forces. Here r²SCAN relaxes each crystal first and searches its magnetic orders. B3LYP then relaxes it again on a coarser k-mesh, and its energy is corrected to the usual mesh by the change that r²SCAN shows between the two. In HSE06, where we tested it, that leaves an error of about 2 meV per atom in an insulator, and up to 20 in a metal. Where both functionals give a crystal no moments and a gap of over 0.15 eV, and r²SCAN shows that the coarser mesh displaces its structure, that is corrected in the same way."}, "values": {"volume_Å3_per_atom": 12.62, "density_g_per_cm3": 2.63, "formation_energy_eV_per_atom": -2.444, "band_gap_eV": 7.33, "least_direct_gap_eV": 7.55, "magnetic_order": "none"}, "structure": {"cell": {"a": 5.033, "c": 17.256}, "sites": [["Ca", "6b", 0, 0, 0], ["C", "6a", 0, 0, 0.25], ["O", "18e", 0.2553, 0, 0.25]], "relaxed_in": "B3LYP", "starting_structure": "a measured one from the Crystallography Open Database", "before_relaxation": {"space_group": "R-3c", "cell": {"a": 4.988, "c": 17.061}, "sites": [["Ca", "6b", 0, 0, 0], ["C", "6a", 0, 0, 0.25], ["O", "18e", 0.2567, 0, 0.25]]}}, "measured": ["Measured at 297 K: a = 4.988 Å and c = 17.061 Å (Markgraf and Reeder, American Mineralogist 70, 590, 1985; COD 9000965). The relaxed volume is 3.0% larger. In the measured cell, the relaxed fractional coordinates put every atom within 0.01 Å of its measured place."], "notes_on_the_results": {"notes": ["Relaxed CaCO₃: space group R-3c, 10 atoms in the primitive cell, 12.62 Å³ per atom, 2.63 g/cm³", "Neighbours: Ca has 6 O at 2.39 Å [CaO₆ octahedron]. C has 3 O at 1.28 Å. O has 1 C at 1.28 Å and 2 Ca at 2.39 Å.", "Formation energy: −2.444 eV per atom, from fcc Ca (space group Fm-3m), graphite (space group P6_3/mmc) and O₂ molecules.", "Magnetism: no moments.", "r²SCAN had relaxed the crystal to 12.26 Å³ per atom.", "Band gap (B3LYP): 7.33 eV, indirect, from the zone-boundary point k = (0, 0.5, 1) to a point near k = (0, 0, 1.05). The least direct gap is 7.55 eV, at the zone-boundary point k = (0, 0.5, 1). On this structure r²SCAN's gap is 5.76 eV, and its least direct gap is 5.92 eV. Here k is in the reciprocal axes of the conventional cell."]}, "run_times": {"this_calculation": ["r²SCAN single point, 4 runs (10 atoms): from 2 s (25 k-points) to 8 s (108 k-points, spin-polarised) on 4 vCPUs (AMD EPYC), summing to 19 s.", "r²SCAN relaxation (10 atoms, 108 k-points, 4 steps): 7 s on 4 vCPUs (AMD EPYC).", "B3LYP relaxation (10 atoms, 25 k-points, 4 steps): 18 s on 16 vCPUs (AMD EPYC).", "r²SCAN single point with band energies, 3 runs (10 atoms, 108 k-points): from 3 s (bands at 12 k-points) to 4 s (bands at 66 k-points) on 4 vCPUs (AMD EPYC), summing to 10 s.", "B3LYP single point with band energies (10 atoms, 50 k-points, bands at 3 k-points): 11 s on 16 vCPUs (AMD EPYC).", "Together these used 10 vCPU-minutes."]}}